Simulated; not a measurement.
{"material": "amorphous SiO₂/largely crystalline HfO₂ with an oxide layer of 75% Ba and 25% Pb", "family": "dipole layers between amorphous silica and largely crystalline hafnia", "design": {"dopant": "Pb", "codopant": "Ba", "share": 75}, "added_cations_1e14_per_cm2": {"Ba": 5.44, "Pb": 1.81}, "method": "Learned potentials made this structure. NEP89 quenched the two films, and PET-MAD relaxed them, and then, with every mass set to 25 u, melted the middle of the stack at 5000 K, held it at 3200 K for 4.5 ps, cooled it to 1400 K in 9 ps and then to 100 K, and relaxed it. r²SCAN at 500 eV (PAW, Γ point, dipole correction) then relaxed it for up to 12 steps, towards 0.12 eV/Å. Atoms tagged 0 stayed where the potentials put them, and those tagged 2 moved as one body. The undoped stacks' and crystalline oxides' values were calculated beforehand in the DFT code, with the same PAW files. A threshold shift is the vacuum step of a blank, which is the same stack with a layer of HfO₂, less this stack's.", "check_against_measurements": "This method missed its check: for six elements, differences between mean shifts were 0.32 V off, where 0.25 was allowed and predicting no change gives 0.44. That supports a large change's direction, and not its size. The other quantities are unchecked. No measured shift was compared for Ba. No measured shift was compared for Pb.", "limits": "There is no silicon channel, gate metal or fixed charge, and the layer was put at the interface by hand. The potentials have no explicit long-range electrostatics. PET-MAD's energies favour large dipoles more than r²SCAN's do, so it probably exaggerates differences between layers. The slab's free faces can set its gap. The melt's height is fixed by an assumed volume for each oxide, which the added thickness mostly repeats.", "note": "This is one small glass. Its step scatters from glass to glass by 0.6 to 1.2 V, depending on the layer, so only the mean of many is a prediction. A state's shares are as the DFT code divides it among the atoms, and another division would give other shares.", "zero_of_the_shifts": "The blank only adds HfO₂ to HfO₂, which should shift nothing, yet its vacuum step lies 0.26 ± 0.05 V from that of the stack with no layer, for an unknown cause. So the zero of these shifts is unsure by about that much, and those from the blank were mostly more negative than the measured ones.", "threshold_shift_of_all_cells_V": {"mean": -1.368, "standard_error": 0.085, "cells": 128, "mean_from_the_stack_with_no_layer": -1.103}, "r2SCAN": {"vacuum_step_hafnia_less_silica_eV": 0.053, "slab_gap_eV": 3.71, "highest_filled_state_shares": {"Si": 0.01, "O": 0.9, "Hf": 0.02, "Pb": 0.06, "Ba": 0.01}, "lowest_empty_state_shares": {"Si": 0.23, "O": 0.63, "Hf": 0.01, "Pb": 0.08, "Ba": 0.05}, "threshold_shift_V": -1.848, "largest_force_left_eV_per_angstrom": 0.205, "dopants": {"Ba": {"effective_coordination_number": 6.21, "oxygen_bond_angstrom": 2.758, "share_of_its_oxygens_on_Si": 0.57, "share_of_its_oxygens_on_Hf": 0.53}, "Pb": {"effective_coordination_number": 3.81, "oxygen_bond_angstrom": 2.399, "share_of_its_oxygens_on_Si": 0.89, "share_of_its_oxygens_on_Hf": 0.33}}, "Si_O_Si_bridges": 40, "oxygens_on_one_Si": 15, "O_O_bonds": 0}, "structure_from_the_learned_potentials": {"cell_angstrom": [10.5, 10.5, 30.0], "elements": "Si O O Si O O Si O O O O O O O O O O O Si Si O Si O O O O Si Si O O Si O O Si Si O Si O Si Si O O O O Si Si O O O O O O O Si Si O O O Si Si Si O O Si O O O Si O O O Si O O O O Hf O O O O Hf O O O O Hf O O O O O O Hf O Hf O O Hf O O O O Hf Hf Hf Hf Hf O Hf Hf Hf Hf O Hf Hf Hf O Hf O O O O Hf O Hf O O O O O O O O O O Hf O O Hf O Hf O O Pb O O Ba Ba Ba Ba Ba O Ba Pb O O O O O", "tags": "0010011010001101100100001001101110110010011110000110110111001001011101011112112111121122221212222122122211212111212211221112211122121222112221121111111111111111", "positions_angstrom": [[9.808, 4.388, 6.289], [6.827, 3.411, 8.082], [10.314, 3.162, 17.562], [0.954, 9.727, 6.736], [6.502, 7.398, 5.74], [5.818, 9.784, 10.478], [3.659, 4.903, 9.706], [2.878, 5.903, 8.644], [8.597, 0.13, 9.751], [0.759, 0.532, 5.75], [5.803, 4.938, 6.292], [9.678, 7.114, 7.744], [4.654, 6.157, 10.111], [3.832, 1.982, 12.242], [9.866, 4.404, 7.903], [3.684, 8.484, 9.713], [4.164, 3.341, 14.487], [4.779, 7.23, 7.577], [6.358, 0.833, 6.724], [0.683, 5.548, 13.43], [8.28, 4.0, 5.894], [10.03, 7.358, 6.181], [0.396, 3.266, 5.796], [7.738, 0.859, 7.623], [6.228, 4.186, 10.682], [0.888, 8.255, 6.055], [6.811, 3.658, 6.486], [8.962, 6.522, 13.749], [10.268, 6.703, 12.618], [4.859, 0.7, 7.44], [10.024, 3.307, 9.041], [3.201, 10.104, 11.558], [2.094, 10.455, 16.175], [3.263, 0.778, 7.874], [5.917, 3.225, 9.436], [2.898, 4.39, 11.066], [3.914, 7.117, 8.92], [10.159, 9.804, 7.758], [3.541, 1.999, 13.9], [6.037, 6.415, 6.935], [4.265, 3.652, 8.901], [0.687, 4.215, 12.437], [6.222, 1.692, 9.935], [0.898, 3.758, 9.721], [7.047, 0.426, 10.576], [0.844, 1.93, 6.601], [7.196, 6.24, 8.094], [6.655, 10.052, 5.743], [10.175, 5.834, 5.614], [1.937, 1.942, 14.445], [8.482, 7.474, 10.083], [2.39, 1.992, 7.164], [4.713, 8.218, 12.391], [3.007, 1.144, 11.102], [7.415, 8.677, 6.137], [7.695, 5.801, 13.062], [8.928, 2.737, 9.945], [3.239, 1.078, 9.483], [9.21, 0.554, 8.27], [8.287, 7.394, 8.512], [1.496, 3.544, 11.218], [6.299, 2.237, 5.879], [8.869, 8.301, 5.493], [4.455, 9.091, 11.064], [10.222, 1.77, 7.801], [10.181, 1.095, 15.93], [7.577, 0.323, 12.076], [1.068, 0.653, 15.105], [7.6, 8.695, 7.78], [2.112, 5.902, 14.012], [2.43, 9.941, 7.404], [9.907, 1.589, 17.488], [4.377, 8.797, 15.971], [4.242, 4.601, 18.83], [1.389, 8.333, 18.864], [6.276, 8.907, 24.496], [4.389, 6.132, 20.329], [0.956, 5.564, 18.708], [2.778, 8.91, 24.498], [9.796, 2.302, 20.532], [9.506, 7.409, 19.943], [8.311, 8.999, 20.362], [5.885, 2.432, 19.581], [4.522, 6.504, 22.493], [8.257, 3.98, 19.38], [3.666, 2.15, 17.564], [4.521, 2.507, 24.07], [9.774, 6.468, 24.455], [1.024, 9.229, 22.684], [2.774, 3.655, 24.507], [8.544, 9.481, 18.496], [6.272, 1.214, 24.44], [8.312, 1.541, 18.06], [2.775, 10.344, 22.964], [1.017, 1.259, 22.485], [6.276, 10.345, 22.968], [4.52, 1.254, 22.484], [9.886, 10.183, 20.949], [9.776, 10.348, 22.97], [9.776, 8.912, 24.502], [9.932, 5.225, 20.876], [4.525, 9.227, 22.679], [8.025, 1.258, 22.488], [4.526, 7.761, 24.074], [0.864, 0.96, 20.327], [7.776, 2.133, 20.301], [1.022, 2.506, 24.075], [4.091, 0.345, 16.551], [6.269, 3.655, 24.497], [1.04, 6.778, 20.291], [7.868, 5.973, 20.021], [0.046, 3.892, 19.439], [8.027, 7.761, 24.075], [6.164, 5.194, 20.87], [6.273, 5.095, 22.973], [2.773, 5.096, 22.98], [3.146, 8.99, 19.363], [2.69, 5.242, 20.884], [1.025, 7.763, 24.079], [9.772, 1.216, 24.445], [9.974, 5.46, 14.601], [2.663, 0.026, 20.631], [5.179, 5.867, 15.919], [9.774, 5.098, 22.981], [8.028, 6.507, 22.492], [6.81, 10.429, 18.04], [7.176, 6.225, 18.096], [7.045, 0.186, 20.241], [8.025, 3.981, 22.687], [8.028, 9.23, 22.682], [2.967, 7.7, 20.799], [2.775, 6.468, 24.451], [6.784, 7.736, 20.312], [2.77, 1.213, 24.435], [1.024, 3.982, 22.692], [6.278, 6.465, 24.445], [5.623, 7.324, 17.115], [6.071, 0.94, 16.465], [4.52, 3.978, 22.682], [8.023, 2.509, 24.074], [9.772, 3.658, 24.507], [3.904, 2.788, 19.381], [4.703, 10.086, 18.387], [1.02, 6.509, 22.497], [8.26, 5.18, 10.899], [6.899, 8.833, 16.776], [0.724, 10.095, 13.951], [4.987, 5.429, 13.06], [6.631, 3.765, 17.175], [6.583, 9.732, 14.258], [9.784, 9.35, 11.919], [9.765, 7.936, 17.089], [8.667, 7.929, 14.419], [2.702, 4.533, 16.38], [2.905, 8.669, 14.184], [0.358, 0.69, 18.429], [1.559, 1.906, 11.304], [4.181, 0.597, 14.443], [4.322, 7.349, 18.662], [1.82, 2.756, 19.812]]}, "structure_after_r2SCAN": {"cell_angstrom": [10.5, 10.5, 30.0], "elements": "Si O O Si O O Si O O O O O O O O O O O Si Si O Si O O O O Si Si O O Si O O Si Si O Si O Si Si O O O O Si Si O O O O O O O Si Si O O O Si Si Si O O Si O O O Si O O O Si O O O O Hf O O O O Hf O O O O Hf O O O O O O Hf O Hf O O Hf O O O O Hf Hf Hf Hf Hf O Hf Hf Hf Hf O Hf Hf Hf O Hf O O O O Hf O Hf O O O O O O O O O O Hf O O Hf O Hf O O Pb O O Ba Ba Ba Ba Ba O Ba Pb O O O O O", "tags": "0010011010001101100100001001101110110010011110000110110111001001011101011112112111121122221212222122122211212111212211221112211122121222112221121111111111111111", "positions_angstrom": [[9.808, 4.388, 6.289], [6.827, 3.411, 8.082], [10.775, 2.949, 17.13], [0.954, 9.727, 6.736], [6.502, 7.398, 5.74], [5.92, 9.76, 10.479], [3.644, 4.895, 9.699], [2.878, 5.903, 8.644], [8.577, -0.001, 9.686], [0.759, 0.532, 5.75], [5.803, 4.938, 6.292], [9.678, 7.114, 7.744], [4.653, 6.144, 10.096], [4.019, 2.048, 12.039], [9.866, 4.404, 7.903], [3.726, 8.505, 9.676], [4.526, 3.314, 14.314], [4.779, 7.23, 7.577], [6.358, 0.833, 6.724], [0.814, 5.481, 13.308], [8.28, 4.0, 5.894], [10.03, 7.358, 6.181], [0.396, 3.266, 5.796], [7.738, 0.859, 7.623], [6.293, 4.189, 10.638], [0.888, 8.255, 6.055], [6.811, 3.658, 6.486], [9.183, 6.617, 13.438], [10.518, 6.606, 12.346], [4.859, 0.7, 7.44], [9.98, 3.246, 9.005], [3.336, 10.113, 11.529], [2.4, 10.362, 15.807], [3.263, 0.778, 7.874], [5.92, 3.213, 9.43], [2.849, 4.371, 11.021], [3.914, 7.117, 8.92], [10.159, 9.804, 7.758], [3.864, 2.01, 13.706], [6.037, 6.415, 6.935], [4.265, 3.652, 8.901], [0.684, 4.071, 12.443], [6.206, 1.67, 9.886], [0.837, 3.649, 9.733], [7.112, 0.446, 10.53], [0.844, 1.93, 6.601], [7.196, 6.24, 8.094], [6.655, 10.052, 5.743], [10.175, 5.834, 5.614], [2.257, 1.97, 14.236], [8.472, 7.434, 10.082], [2.39, 1.992, 7.164], [4.791, 8.155, 12.297], [3.1, 1.131, 11.067], [7.415, 8.677, 6.137], [7.896, 5.893, 12.803], [8.9, 2.503, 9.795], [3.25, 1.068, 9.452], [9.21, 0.554, 8.27], [8.287, 7.394, 8.512], [1.497, 3.456, 11.205], [6.299, 2.237, 5.879], [8.869, 8.301, 5.493], [4.537, 9.087, 11.021], [10.222, 1.77, 7.801], [10.459, 0.952, 15.491], [7.707, 0.467, 11.996], [1.408, 0.61, 14.744], [7.6, 8.695, 7.78], [2.253, 5.741, 13.896], [2.43, 9.941, 7.404], [10.254, 1.406, 17.064], [4.656, 8.718, 15.682], [4.884, 4.5, 18.197], [1.834, 8.088, 18.323], [6.804, 8.566, 23.977], [4.998, 5.918, 19.819], [1.542, 5.246, 18.342], [3.306, 8.569, 23.979], [10.242, 1.998, 20.08], [9.941, 7.196, 19.356], [8.727, 8.768, 19.872], [6.282, 2.248, 19.213], [5.051, 6.163, 21.974], [8.748, 3.739, 18.924], [4.024, 2.05, 17.312], [5.049, 2.165, 23.551], [10.302, 6.127, 23.936], [1.553, 8.888, 22.166], [3.302, 3.314, 23.988], [8.897, 9.311, 18.032], [6.8, 0.872, 23.922], [8.678, 1.379, 17.641], [3.303, 10.003, 22.445], [1.545, 0.918, 21.966], [6.805, 10.004, 22.449], [5.048, 0.913, 21.965], [10.391, 9.832, 20.428], [10.304, 10.007, 22.452], [10.304, 8.571, 23.983], [10.413, 5.017, 20.372], [5.054, 8.886, 22.16], [8.553, 0.916, 21.969], [5.054, 7.419, 23.555], [1.338, 0.661, 19.824], [8.193, 1.944, 19.876], [1.55, 2.165, 23.556], [4.404, 0.313, 16.291], [6.797, 3.314, 23.978], [1.397, 6.577, 19.769], [8.363, 5.715, 19.509], [0.495, 3.597, 19.031], [8.555, 7.42, 23.556], [6.7, 4.879, 20.362], [6.801, 4.754, 22.455], [3.301, 4.755, 22.461], [3.601, 8.681, 18.88], [3.557, 4.606, 20.354], [1.553, 7.422, 23.561], [10.301, 0.875, 23.926], [10.08, 5.606, 14.448], [3.08, -0.355, 20.178], [5.736, 5.843, 15.358], [10.303, 4.757, 22.462], [8.556, 6.166, 21.974], [7.16, 10.294, 17.641], [7.635, 6.02, 17.62], [7.469, -0.047, 19.827], [8.553, 3.64, 22.168], [8.557, 8.888, 22.163], [3.362, 7.27, 20.246], [3.303, 6.126, 23.932], [7.213, 7.446, 19.869], [3.299, 0.872, 23.916], [1.552, 3.641, 22.174], [6.806, 6.124, 23.926], [6.148, 7.152, 16.678], [6.382, 0.841, 16.116], [5.048, 3.637, 22.163], [8.551, 2.168, 23.556], [10.3, 3.316, 23.988], [4.348, 2.866, 19.123], [5.103, 9.936, 18.025], [1.549, 6.168, 21.978], [8.364, 5.164, 10.753], [7.277, 8.732, 16.313], [1.119, 10.118, 13.534], [5.176, 5.414, 12.889], [6.914, 3.559, 16.661], [6.71, 9.623, 13.933], [9.979, 9.429, 11.77], [10.279, 8.059, 16.559], [8.986, 8.104, 13.938], [2.903, 4.307, 16.16], [3.089, 8.474, 14.111], [0.698, 0.442, 17.944], [1.637, 1.832, 11.305], [4.485, 0.605, 14.192], [4.857, 7.182, 18.208], [2.235, 2.465, 19.364]]}, "run_times": ["melt and quench of 2 cells with the learned potential PET-MAD, 64 runs (160 atoms): 2,989 to 5,808 s each on 4 vCPUs (AMD EPYC, Intel Xeon).", "r²SCAN relaxation, 128 runs (160 atoms): 133 to 1,210 s each on 16 vCPUs (AMD EPYC, Intel Xeon).", "HSE06 single point, 4 runs (160 atoms): 426 to 1,100 s each on 16 vCPUs (AMD EPYC, Intel Xeon)."]}